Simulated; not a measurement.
{"formula": "LaMgNi2", "space_group": "Pnma", "property": "orbital make-up of the electronic states", "method": {"name": "r²SCAN, with Löwdin's projections of the states", "program": "our DFT code", "known_error": "In our tests on 61 crystals, our DFT code and VASP agreed within 0.05 eV on a centre and 1 point on a share nine times in ten, but another choice of orbitals often changes a share by 10 to 60% of itself, and typically moves a centre by 0.1 eV, or by 0.3 for an early metal's d and 0.7 for a metal's p."}, "notes": ["Our DFT code projects the states on free atoms' orbitals, made orthogonal by Löwdin's method, and our own script averages over energy, so counts and shares are approximate.", "A shell's centre is the mean energy of the middle 80% of its filled states, over all its element's atoms, and its marks are the means around their 10% and 90% points. Its count includes its share of the bonds, so a formally empty shell has one too.", "Energies are from the Fermi level, and states are counted down to −12 eV, or −17 for La 5d. A shell may have gaps between its marks, so its centre is a mean and needn't be a level. Weight in a distant band can pull a mark far out, and the centre too.", "Densities of states are of both spins, and are converged to about 5%, except beside narrow peaks and in dips. Those at the Fermi level are averaged over about 0.1 eV, so beside a steep edge they take in its tail.", "The rest of the states lies in shells that aren't named, such as most elements' outer s, or in no orbital, as between the atoms. Most metals' empty p shells aren't projected on, so their neighbours' counts and shares take in part of that weight.", "The d shell of La is wide enough to take in part of the neighbours' states, so its weight in the filled states and at the Fermi level can be too high.", "The f shell of La is empty in the free atom, so its count is mixed in from other states, and its weight in the filled states and at the Fermi level depends much on the projection."], "values": {"filled_shells": {"La 5d": {"electrons_per_atom": 2.5, "centre_eV": -2.24, "lower_mark_eV": -4.1, "upper_mark_eV": -0.5}, "La 4f": {"electrons_per_atom": 0.2, "centre_eV": -1.57, "lower_mark_eV": -2.8, "upper_mark_eV": -0.4}, "Ni 3d": {"electrons_per_atom": 9.0, "centre_eV": -1.77, "lower_mark_eV": -2.7, "upper_mark_eV": -0.8}}, "states_at_the_fermi_level_per_eV_per_atom": 0.65, "mean_states_per_eV_per_atom_in_ranges_from_the_fermi_level": {"−1.5 to 0 eV": 1.42, "−0.3 to 0 eV": 0.6, "0 to 0.3 eV": 0.54, "0 to 1.5 eV": 0.78}, "shares_at_the_fermi_level_percent": {"Ni 3d": 40, "La 5d": 26, "La 4f": 3, "the rest": 30}, "states_at_the_fermi_level_per_eV_per_atom_of_its_element": {"La 5d": 0.68, "La 4f": 0.08, "Ni 3d": 0.52}}, "structure": {"cell": {"a": 7.723, "b": 4.04, "c": 9.988}, "sites": [["La", "4c", 0.1463, 0.25, 0.1355], ["Mg", "4c", 0.4879, 0.25, 0.8935], ["Ni", "4c", 0.1571, 0.25, 0.8346], ["Ni", "4c", 0.2447, 0.25, 0.4215]], "relaxed_in": "r²SCAN", "starting_structure": "a calculated one from the Alexandria database"}, "ground_state": {"method": "r²SCAN", "program": "our DFT code", "energy_above_hull_meV_per_atom": 35, "magnetic_order": "none"}, "notes_on_the_results": {"notes": ["Within 1.5 eV of the Fermi level the density of states, per eV and atom and averaged over about 0.1 eV, is highest (2.76) at the lower end of that range. Within 1.5 eV of the Fermi level it is lowest (0.47) at +0.20 eV."]}, "run_times": {"this_property": ["Our DFT code, r²SCAN single point with density of states (16 atoms, 180 k-points, 1,008-point k-mesh for the density of states): 64 s on 16 vCPUs (AMD EPYC)."]}}